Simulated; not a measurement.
{"formula": "AgCuGa2Se4", "space_group": "I-4", "property": "point defect", "of": {"defect": "Cu vacancy"}, "method": {"name": "DD-RSH-CAM supercell at one k-point, with the atoms held where r²SCAN left them after a search in PBEsol, and corrected for its size", "program": "VASP 6.6.1, with our DFT code for the band gap and the permittivities, and pydefect 0.10.1 for the correction"}, "notes": ["Charges from +1 to −1 were calculated, in a supercell of 48 atoms whose images lie 10.7 Å apart. There, at one mean-value k-point, away from Γ, VASP relaxed six defect structures with PBEsol, and then, with r²SCAN, the best at each charge that the defect held. A relaxation stops, often at its first step in the second functional, once it is predicted to gain under 4 meV more in the first or 8 meV in the second, and that gain is counted. One that runs out of steps may have up to 50 meV left. The size correction (after Kumagai and Oba) uses a static permittivity of 11.4 to 11.9 by axis.", "A shallow level's depth isn't the hybrid's own, since the model takes its mass and permittivity from the study in r²SCAN.", "The remaining notes are on the crystal's structure and ground state.", "r²SCAN puts Cu's and Ag's filled d levels too high, so such a compound's gap is typically 0.6 to 1.1 eV too narrow, and can close."], "caution": "Some of these results are doubtful; see the notes after them.", "structure": {"cell": {"a": 5.785, "c": 11.144}, "sites": [["Ag", "2a", 0, 0, 0], ["Cu", "2c", 0, 0.5, 0.25], ["Ga", "2b", 0, 0, 0.5], ["Ga", "2d", 0, 0.5, 0.75], ["Se", "8g", 0.2352, 0.2361, 0.3682]], "relaxed_in": "r²SCAN", "starting_structure": "a calculated one from the Materials Project"}, "values": {"host_band_gap_eV": 1.82, "stable_charges": [0, -1], "transition_levels": [{"charges": "0/-1", "above_valence_band_eV": 0.05, "below_conduction_band_eV": 1.77, "kind": "shallow acceptor"}]}, "ground_state": {"method": "r²SCAN", "program": "our DFT code", "energy_above_hull_meV_per_atom": 11, "magnetic_order": "none"}, "notes_on_the_results": {"notes": ["VASP then ran DD-RSH-CAM on two of the defect's structures and on the perfect cell, with the atoms held. Those are the states that were stable in r²SCAN or might become so, and the hybrid hasn't tested any other charge. The valence-band top is the perfect cell's highest level, moved by r²SCAN's step from its k-point to the true top, and the gap of 1.8 eV is DD-RSH-CAM's by our DFT code. DD-RSH-CAM's share of exact exchange falls from 100% at short range to 11% at long range, which is the inverse of the crystal's electronic permittivity, and is half way between at 0.4 Å. In our tests DD-RSH-CAM gives Cu₂O its measured gap, but makes those of CuCl, CuBr and CuI 0.5 to 0.8 eV too wide.", "As the Fermi level rises through the gap, the defect's charge goes from 0 to −1. (0/−1) is shallow: no deeper state of its hole was found, and a hydrogen-like model with a calculated band mass of 0.49 free-electron masses binds it by roughly 0.05 eV. No positive state was found to be stable in the gap.", "Counting from the valence-band top, the study from r²SCAN's energies, in HSE06's gap of 1.3 eV, has (0/−1) shallow, about 0.05 eV from the valence-band top by a hydrogen-like model.", "At a charge of −1, its 4 nearest Se (at first 2.43 Å away) move about 0.1 Å inwards.", "In DD-RSH-CAM some of the charge is in a band at a charge of 0, so that state is left out.", "These further numbers aren't settled. A state at a charge of 0 isn't counted, since some of the charge is in a band. If it is counted, then by DD-RSH-CAM's own states, at 0 and −1, (0/−1) lies 0.13 eV above the valence-band top. The energy of so spread a hole depends on the cell. At its one k-point, the perfect crystal's highest filled level lies 0.21 eV below the valence-band top, and the hole gains up to 0.20 eV by exchange with itself."], "on_the_method": {"known_error": "This sort of defect wasn't checked systematically, but donors' levels deeper than 0.1 eV were 0.4 eV from measured ones on average, and anion vacancies' 0.2 eV."}}, "run_times": {"this_property": ["Our DFT code, r²SCAN DFPT permittivity and Born charges with their ground state (8 atoms, 200 k-points, further k-points of its own for the field's response): 6.6 min on 4 vCPUs (Intel Xeon 6975P-C).", "Our DFT code, RPA@r²SCAN dielectric matrix at one q-point with its ground state (8 atoms, 4 k-points, 778 empty bands, 150 eV screening cutoff): 20 s on 16 vCPUs (Intel Xeon).", "Our DFT code, DD-RSH-CAM single point (8 atoms, 75 k-points): 59 s on 16 vCPUs (Intel Xeon).", "Our DFT code, DD-RSH-CAM's screened stand-in single point with band energies (8 atoms, 75 k-points, bands at 1 k-point): 42 s on 16 vCPUs (AMD EPYC).", "Our DFT code, r²SCAN single point (8 atoms, 4×4×4 k-mesh): 13 s on 4 vCPUs (Intel Xeon).", "Our DFT code, HSE06 single point with band energies (8 atoms, 75 k-points, bands at 1 k-point): 63 s on 16 vCPUs (Intel Xeon).", "Our DFT code, r²SCAN single point with band energies (8 atoms, 5×5×5 k-mesh, bands at 4 k-points): 13 s on 4 vCPUs (Intel Xeon).", "Our DFT code, r²SCAN DFPT Γ-point phonons, permittivity and Born charges with their ground state (8 atoms, 200 k-points, further k-points of its own for the field's response): 2.5 min on 16 vCPUs (AMD EPYC).", "pydefect, finite-size charge corrections, 6 runs: 1 to 2 s each on 4 vCPUs, summing to 11 s.", "Its runs, timed or not, include those on the perfect crystal, and the semilocal search for the defect's structures."]}}